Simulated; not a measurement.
{"formula": "Hf", "space_group": "P6_3/mmc", "property": "dilute substitutional solute", "of": {"solute": "Ti"}, "method": {"name": "r²SCAN supercell, relaxed in a fixed cell and corrected for its strain", "program": "dft", "known_error": "In pure non-magnetic metals, plain r²SCAN missed 22 measured heats of solution by 0.13 eV on average and up to 0.5, 32 changes of volume by 0.6 Å³ and up to 3.8, with transition metals' the worst, and 18 bindings with a vacancy by 0.07 eV and up to 0.2, and all three heats at saturation were 0.3 to 0.7 eV too high."}, "notes": ["One atom of Ti took the place of one of Hf in a supercell of 48 atoms that repeats every 10.1 Å, and the atoms were relaxed in the fixed cell.", "No site between the atoms was calculated. Each relaxation kept its starting symmetry, so a lower form with less would have been missed. Zero-point motion and the entropy of vibrations are left out.", "The values leave out spin–orbit coupling."], "caution": "The crystal's structure or ground state is in some doubt; see the notes after the results.", "structure": {"cell": {"a": 3.198, "c": 5.047}, "sites": [["Hf", "2c", "1/3", "2/3", 0.25]], "relaxed_in": "r²SCAN", "starting_structure": "a measured one from the Crystallography Open Database"}, "values": {"replaces": "Hf", "heat_of_solution_from_its_element_eV": 0.17, "heat_of_solution_at_saturation_eV": 0.19, "change_of_volume_Å3_per_solute_atom": -4.8}, "ground_state": {"method": "r²SCAN", "program": "dft", "energy_above_hull_meV_per_atom": 0, "magnetic_order": "none"}, "notes_on_the_results": {"notes": ["Its heat of solution is 0.17 eV, counted from ω-Ti (space group P6/mmm, lower in r²SCAN than its usual form). At saturation the heat is 0.19 eV, with a chemical potential, counted from the element at 0 K, of −0.03 eV for Ti, in equilibrium with solid HfTi₂ from OQMD. The higher that is, the less dissolves.", "Relaxing moves the nearest atoms: 12 Hf by 0.03 Å inwards on average. By the cell's stress and the host's bulk modulus, each atom of Ti would shrink the crystal by 4.8 Å³, or 21% of a mean atom's volume. The Ti has next to no moment.", "The remaining notes are on the crystal's structure and ground state.", "Learned potentials relaxed some other structures of this formula and put them higher, and DFT didn't calculate them, so one may still be lower."]}, "run_times": {"this_property": ["Choice of a supercell: 3 s on 16 vCPUs (Intel Xeon).", "r²SCAN single point, 3 runs (2 atoms, 3,888 k-points): 6 to 7 s each on 4 vCPUs (AMD EPYC), summing to 20 s.", "r²SCAN single point, 2 runs (48 atoms): 2.5 min (3×3×3 k-mesh, spin-polarised) and 3.4 min (162 k-points) on 16 vCPUs (AMD EPYC).", "r²SCAN relaxation in a fixed cell, 2 runs (48 atoms, 3×3×3 k-mesh): 66 s (4 steps) and 68 s (3 steps) on 16 vCPUs (AMD EPYC).", "Together these used 2.2 vCPU-hours.", "Its runs, timed or not, include those on the perfect crystal, but not any shared ones behind its elements' energies and its competing phases."]}}